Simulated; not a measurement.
{"subject": "Diffusion of one Si adatom on Ru(0001)", "series": ["Adatoms on Ru(0001), in which the adatom changes", "Si adatoms on metals' close-packed faces, in which the substrate's metal changes"], "substrate": "The cell has Ru₆₄ and one adatom, in 10.79 × 10.79 Å at 60°, and is 21.9 Å high. It was cut from the hcp crystal (a = 2.697 Å in r²SCAN+rVV10, and r²SCAN+rVV10's c/a of 1.577), with close-packed rows along x, and its lowest 32 atoms are held. The clean slab was relaxed in each semilocal method, also from one random shake, which found nothing lower by over 0.02 eV. No other reconstruction was tried, whatever the real face does.", "method": {"r²SCAN+rVV10": "Plane-wave PAW in the DFT code, with a cutoff of 450 eV (the middle of a smooth one), 3 × 3 k-points centred on Γ, Gaussian smearing of 0.15 eV extrapolated to zero, and a dipole correction. Sites and saddles were run without spin, unless a test of each found a lower magnetic state. Each site and saddle is converged to 0.03 eV/Å on DFT's own forces, and each saddle's DFT curvature along its path is negative or nearly zero, unless a doubt says otherwise. Forces had an SCF tolerance of 1e-6 eV an atom, which is looser than the default. Each energy had the default, and the program's search for lower electronic states.", "PBEsol": "Converged in the same way at its own lattice constant (-0.2%), with a cutoff of 420 eV. Its points began at r²SCAN+rVV10's, and it had no search of its own for other sites or paths.", "RPBE": "Converged in the same way at its own lattice constant (+1.4%), with a cutoff of 420 eV. Its points began at r²SCAN+rVV10's, and it had no search of its own for other sites or paths.", "search": "The learned potential PET-MAD-S v1.6.0 and then PET-OMAD-S v1.0.0, corrected to this case's 11 r²SCAN+rVV10 points, proposed the structures. From 6 unlike places it found 2 sites and traced 2 paths between sites, and 1 exchange with one surface atom, of which DFT followed the lowest if it came within about 0.6 eV of the hops. Every energy here is DFT's, but which sites a saddle joins, and the stability of each point in other directions, rest on that corrected potential. An exchange that DFT didn't follow can still end far below the adatom's lowest site.", "left_out": "The energies have no zero-point or thermal part, and no spin–orbit coupling. The cell is neutral, and the surface has no defects but those named."}, "known_errors": ["Against 87 measured barriers on flat faces, mostly of metals, r²SCAN+rVV10's median error is 26% (0.08 eV), more often too high than too low, which misses our mark of 20%. Between cases that share an adatom or a substrate and differ by over 0.1 eV, it has the right order in 169 of 186 pairs, with a mean error of 47% of the mean difference. The measurements have errors too, and those of different laboratories sometimes differ severalfold. On the 67 that all three have, the median errors are 25% in r²SCAN+rVV10, 26% in PBEsol and 19% in RPBE.", "Against 26 measured adsorption energies of metal atoms, nearly all on metals, r²SCAN+rVV10's median error is 26% (0.53 eV; always guessing the measured median gives 15%), and it binds too strongly in 21. That misses our mark of 10%.", "A harder search from other starts, begun on another potential, was made for 24 random cases of this sort. It changed none of 31 barriers by over 0.03 eV, and 2 more had a value in only one of the searches. Rearranged structures are only met by chance, and it met one over 0.1 eV below the usual search's lowest in 1 of those cases. In one its lowest site was 1.6 eV (20%) higher.", "In 15 random cases on flat metals, two more layers with a finer k-mesh and more vacuum changed barriers by a mean of 0.01 eV (2% of their mean size) and at most 0.03 eV, and adsorption energies by a mean of 0.04 eV (1% or less of their mean size) and at most 0.14 eV. In 1 case the larger cell gave no barrier. In one more the two cells' lowest sites were unlike structures, 2.8 eV apart.", "In 11 random cases on flat metals, a wider cell changed barriers by a mean of 0.01 eV (3% of their mean size) and at most 0.07 eV, and adsorption energies by a mean of 0.04 eV (1% of their mean size) and at most 0.11 eV. In one more the two cells' lowest sites were unlike structures, 1.1 eV apart."], "meanings": "An adsorption energy is from the clean slab and the free atom, and is negative where the atom binds. A barrier for hopping is the highest saddle on the lowest route that was found from the adatom's lowest site to a copy of it, less that site's energy. A structure counts as rearranged, and not as a site, if an atom of the slab has left its place, or if the adatom lies over 2 Å below where it would touch the slab from above (by covalent radii).", "doubts": ["Some of these results are doubtful; see the notes after them."], "energies_eV": {"barrier for hopping, in the easiest direction": {"r²SCAN+rVV10": 0.377, "PBEsol": 0.343, "RPBE": 0.327}, "adsorption energy": {"r²SCAN+rVV10": -5.896, "PBEsol": -6.01, "RPBE": -5.157}}, "agreement_between_methods": ["The barrier for hopping spans 0.050 eV among these 3 methods, or 14% of their mean size.", "The adsorption energy spans 0.853 eV among these 3 methods, or 15% of their mean size.", "They agree on the sign of each energy that more than one of them gives."], "rates_per_second": {"about": "At 25, 100, 250 and 400 °C, for crossing one copy of that saddle from the site that its barrier counts from, by transition-state theory with no tunnelling or recrossing. Every method takes r²SCAN+rVV10's prefactors, which treat the adatom alone, on a held slab, as a quantum harmonic oscillator. The prefactors haven't been checked against measurements, and an error of 0.1 eV in a barrier changes a rate 49-fold at 25 °C and 5.6-fold at 400 °C.", "hopping, in the easiest direction": {"prefactor": "5.9e12, 5.8e12, 5.7e12, 5.7e12 (from vibrations of 6.6, 6.7 and 10.3 THz at the site, and 7.9 and 10.2 THz across the saddle)", "r²SCAN+rVV10": "2.5e6, 4.7e7, 1.3e9, 8.6e9", "PBEsol": "9.3e6, 1.4e8, 2.8e9, 1.5e10", "RPBE": "1.7e7, 2.2e8, 4.1e9, 2.0e10", "fastest_over_slowest": "7, 4.7, 3, 2.4"}}, "routes_in_r²SCAN+rVV10": {"barrier for hopping, in the easiest direction": "Routes of this height span the whole plane. On the corrected potential one of them has 2 moves, of 1.6 and 1.6 Å, and advances by (-2.7, 0.0) Å."}, "sites_and_saddles_in_r²SCAN+rVV10": {"lowest site": {"place": "an hcp hollow (above an atom of the second layer)", "nearest_neighbours_A": "3 Ru at 2.34", "height_over_the_clean_slab's_outermost_atom_A": 1.67, "most_displaced_atom_of_the_slab": "Ru, by 0.14 Å", "adatom's_Bader_charge_e": 0.58, "adatom's_Hirshfeld_moment_muB": 0.0, "change_in_the_work_function_eV": -0.07, "atoms_around_the_adatom_A": "Si 0.00 0.00 0.00; Ru -1.46 -0.84 -1.62; Ru 0.00 1.68 -1.62; Ru 1.46 -0.84 -1.62; Ru -2.72 1.57 -1.67; Ru 0.00 -3.14 -1.67; Ru 2.72 1.57 -1.67; Ru 0.00 0.00 -3.73"}, "saddle of the hop": {"energy_over_the_lowest_site_eV": 0.377, "place": "0.2 Å from a bridge", "nearest_neighbours_A": "2 Ru at 2.29, 1 Ru at 2.72", "height_over_the_clean_slab's_outermost_atom_A": 1.79, "most_displaced_atom_of_the_slab": "Ru, by 0.13 Å", "adatom's_Bader_charge_e": 0.56, "adatom's_Hirshfeld_moment_muB": 0.0, "change_in_the_work_function_eV": -0.07, "adatom's_rough_share_of_the_motion_along_the_path": 0.96, "atoms_around_the_adatom_A": "Si 0.00 0.00 0.00; Ru 0.90 1.17 -1.75; Ru -0.56 -1.37 -1.74; Ru -1.82 1.05 -1.73; Ru 2.23 -1.29 -1.75; Ru -0.48 3.41 -1.80; Ru -3.19 -1.28 -1.80; Ru 0.87 -0.50 -3.85; Ru 0.88 -3.63 -1.80; Ru 3.58 1.05 -1.80"}, "other site 1": {"energy_over_the_lowest_site_eV": 0.3, "place": "an fcc hollow (above no atom of the second layer)", "nearest_neighbours_A": "3 Ru at 2.35", "height_over_the_clean_slab's_outermost_atom_A": 1.78, "most_displaced_atom_of_the_slab": "Ru, by 0.09 Å", "adatom's_Bader_charge_e": 0.49, "adatom's_Hirshfeld_moment_muB": 0.0, "change_in_the_work_function_eV": -0.06, "atoms_around_the_adatom_A": "Si 0.00 0.00 0.00; Ru 1.40 0.81 -1.71; Ru 0.00 -1.62 -1.71; Ru -1.40 0.81 -1.71; Ru 2.71 -1.56 -1.78; Ru 0.00 3.13 -1.78; Ru -2.71 -1.56 -1.78; Ru 1.35 -0.78 -3.84; Ru 0.00 1.55 -3.84; Ru -1.35 -0.78 -3.84"}}, "clean_surface": {"work_function_eV": {"r²SCAN+rVV10": 5.15, "PBEsol": 5.18, "RPBE": 4.85}, "top_layer's_d_band_centre_from_the_Fermi_level_eV": {"r²SCAN+rVV10": {"Ru": -1.57}}}, "free_atom": {"moment_muB": {"r²SCAN+rVV10": 2.0, "PBEsol": 2.0, "RPBE": 2.0}}, "notes_on_the_results": {"doubts": ["For the other site 1, the program warned in r²SCAN+rVV10 that it couldn't rule out a lower magnetic state."]}, "run_times": ["r²SCAN+rVV10 relaxation of a bulk metal in the DFT code (2 atoms): 12 s on 8 vCPUs (AMD EPYC).", "r²SCAN+rVV10 relaxation of a clean slab (64 atoms): 898 s on 16 vCPUs (AMD EPYC).", "search for sites and paths on the learned potential PET-MAD-S v1.6.0 (65 atoms): 238 s on 8 vCPUs (AMD EPYC).", "r²SCAN+rVV10 single points that steer the search in the DFT code (65 atoms): 167 s on 16 vCPUs (AMD EPYC).", "search for sites and paths on the learned potential PET-OMAD-S v1.0.0, corrected to the DFT points so far, 3 runs (65 atoms): 84 to 163 s each on 8 vCPUs (AMD EPYC).", "r²SCAN+rVV10 points that settle a minimum, and its search for lower states, in the DFT code, 2 runs (65 atoms): 2,039 to 2,884 s each on 16 vCPUs (Intel Xeon).", "r²SCAN+rVV10 points that settle a saddle, and its search for lower states, in the DFT code (65 atoms): 1,537 s on 16 vCPUs (Intel Xeon 6975P-C).", "r²SCAN+rVV10 single point of a clean slab, with the search for lower states, in the DFT code (64 atoms): 752 s on 16 vCPUs (AMD EPYC).", "r²SCAN+rVV10 states of a free atom in the DFT code (1 atoms): 172 s on 8 vCPUs (AMD EPYC).", "r²SCAN+rVV10 single points for the adatom's vibrations in the DFT code, 2 runs (65 atoms): 584 to 587 s each on 16 vCPUs (Intel Xeon).", "PBEsol relaxation of a bulk metal in the DFT code (2 atoms): 8 s on 8 vCPUs (AMD EPYC).", "PBEsol relaxation of a clean slab, 2 runs (64 atoms): 13 to 207 s each on 16 vCPUs (AMD EPYC).", "PBEsol single point of a clean slab, with the search for lower states, in the DFT code (64 atoms): 151 s on 16 vCPUs (AMD EPYC).", "PBEsol states of a free atom in the DFT code (1 atoms): 39 s on 8 vCPUs (AMD EPYC).", "PBEsol points that settle a minimum, and its search for lower states, in the DFT code (65 atoms): 347 s on 16 vCPUs (Intel Xeon).", "PBEsol points that settle a saddle, and its search for lower states, in the DFT code (65 atoms): 279 s on 16 vCPUs (AMD EPYC).", "RPBE relaxation of a bulk metal in the DFT code (2 atoms): 8 s on 8 vCPUs (AMD EPYC).", "RPBE relaxation of a clean slab, 2 runs (64 atoms): 14 to 187 s each on 16 vCPUs (AMD EPYC).", "RPBE single point of a clean slab, with the search for lower states, in the DFT code (64 atoms): 196 s on 16 vCPUs (AMD EPYC).", "RPBE states of a free atom in the DFT code (1 atoms): 31 s on 8 vCPUs (AMD EPYC).", "RPBE points that settle a minimum, and its search for lower states, in the DFT code (65 atoms): 242 s on 16 vCPUs (Intel Xeon).", "RPBE points that settle a saddle, and its search for lower states, in the DFT code (65 atoms): 233 s on 16 vCPUs (Intel Xeon)."]}